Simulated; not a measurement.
{"formula": "PdS", "space_group": "P4_2/m", "property": "band gap under pressure", "method": {"name": "r²SCAN, from cells of slightly less and more volume with the shape and atoms relaxed, at 0 K", "program": "dft", "known_error": "In our tests of r²SCAN on nine mostly stiff crystals without moments, the gap's dE/d ln V was on average 1.0 eV from the measured one and its dE/dP 7 meV per GPa, though a soft crystal's error per GPa can be many times that."}, "caution": "Some of these results are doubtful; see the notes after them.", "values": {"gap_slope_with_pressure_meV_per_GPa": 5.3, "gap_slope_with_log_volume_eV": -0.66, "least_direct_gap_slope_with_log_volume_eV": -1.05, "hydrostatic_bulk_modulus_GPa": 124}, "structure": {"cell": {"a": 6.474, "c": 6.636}, "sites": [["Pd", "2c", 0, 0.5, 0], ["Pd", "2e", 0, 0, 0.25], ["Pd", "4j", 0.468, 0.2574, 0], ["S", "8k", 0.193, 0.308, 0.2287]], "relaxed_in": "r²SCAN", "starting_structure": "a measured one from the Crystallography Open Database"}, "ground_state": {"method": "r²SCAN", "program": "dft", "energy_above_hull_meV_per_atom": 0, "band_gap_eV": 0.17, "magnetic_order": "none"}, "notes_on_the_results": {"notes": ["With 1% less and more volume (steps of 0.01 in ln V), and the shape and atoms relaxed, the pressure changes by +1.27 and −1.21 GPa, which is a bulk modulus of 124 GPa. Each 1% of volume changes a by 0.35% and c by 0.29%.", "The r²SCAN gap changes by +7 meV when squeezed and by −7 meV when stretched, so dE/d ln V is −0.66 eV and dE/dP is 5.3 meV per GPa.", "The least direct gap changes by +11 meV when squeezed and by −10 meV when stretched, so its dE/d ln V is −1.05 eV and its dE/dP is 8.4 meV per GPa.", "A slope of under 1 eV in the volume is within the method's error, so even its sign is unsure.", "The remaining notes are on the crystal's structure and ground state.", "In r²SCAN, a gap as narrow as this crystal's is often half the real one, or less."]}, "run_times": {"this_property": ["r²SCAN relaxation in a fixed cell, 5 runs (16 atoms, 128 k-points): from 6 s (1 step) to 53 s (4 steps) on 16 vCPUs, summing to 99 s.", "r²SCAN single point with band energies, 3 runs (16 atoms, 96 k-points, bands at 87 k-points): 7 to 11 s each on 16 vCPUs (AMD EPYC), summing to 25 s.", "Together these used 33 vCPU-minutes."]}}